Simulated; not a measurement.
{"formula": "LiCaMoO4Cl", "space_group": "P2_1/m", "property": "orbital make-up of the electronic states", "method": {"name": "r²SCAN, with Löwdin's projections of the states", "program": "our DFT code", "known_error": "In our tests on 61 crystals, our DFT code and VASP agreed within 0.05 eV on a centre and 1 point on a share nine times in ten, but another choice of orbitals often changes a share by 10 to 60% of itself, and typically moves a centre by 0.1 eV, or by 0.3 for an early metal's d and 0.7 for a metal's p."}, "notes": ["Our DFT code projects the states on free atoms' orbitals, made orthogonal by Löwdin's method, and our own script averages over energy, so counts and shares are approximate.", "A shell's centre is the mean energy of the middle 80% of its filled states, over all its element's atoms, and its marks are the means around their 10% and 90% points. Its count includes its share of the bonds, so a formally empty shell has one too.", "What a shell has below the lowest energy that is counted, as in the 2s bands of N, O and F, is left out, so its count can be short.", "Energies are from the valence-band top, and states are counted down to −12 eV. A shell may have gaps between its marks, so its centre is a mean and needn't be a level. Weight in a distant band can pull a mark far out, and the centre too.", "The shares of the highest filled and the lowest empty state are means over any states that are degenerate with them. Those within 0.3 eV can differ, since a flatter band nearby can outweigh that state.", "The rest of the states lies in shells that aren't named, such as most elements' outer s, or in no orbital, as between the atoms. Most metals' empty p shells aren't projected on, so their neighbours' counts and shares take in part of that weight.", "The empty d shell of Ca is projected on for the shares, and not for the counts.", "The d shell of Ca is wide enough to take in part of the neighbours' states, so its weight in the filled states can be too high.", "The remaining notes are on the crystal's structure and ground state.", "In a wide-gap oxide of Ti, V, Nb, Ta, Mo or W, the gap in r²SCAN is typically 0 to 15% below the measured edge of absorption, by our tests."], "values": {"filled_shells": {"Mo 4d": {"electrons_per_atom": 3.4, "centre_eV": -3.37, "lower_mark_eV": -3.8, "upper_mark_eV": -2.8}, "O 2p": {"electrons_per_atom": 4.9, "centre_eV": -1.66, "lower_mark_eV": -3.6, "upper_mark_eV": -0.3}, "Cl 3p": {"electrons_per_atom": 5.8, "centre_eV": -1.04, "lower_mark_eV": -1.9, "upper_mark_eV": -0.3}}, "shares_within_0.3_eV_of_the_valence_band_top_percent": {"O 2p": 81, "Cl 3p": 17, "the rest": 1}, "shares_within_0.3_eV_of_the_conduction_band_bottom_percent": {"Mo 4d": 55, "O 2p": 33, "Ca 3d": 5, "the rest": 7}, "shares_of_the_highest_filled_state_percent": {"O 2p": 95, "Cl 3p": 4, "the rest": 1}, "shares_of_the_lowest_empty_state_percent": {"Mo 4d": 54, "O 2p": 28, "Ca 3d": 11, "the rest": 6}}, "structure": {"cell": {"a": 5.3, "b": 7.322, "c": 7.464, "beta": 91.82}, "sites": [["Li", "2a", 0, 0, 0], ["Ca", "2e", 0.3267, 0.25, 0.2679], ["Mo", "2e", 0.5201, 0.25, 0.7854], ["O", "2e", 0.2736, 0.25, 0.9413], ["O", "2e", 0.3832, 0.25, 0.5691], ["O", "4f", 0.2877, 0.5529, 0.1866], ["Cl", "2e", 0.8228, 0.25, 0.2134]], "relaxed_in": "r²SCAN", "starting_structure": "a calculated one from the Open Quantum Materials Database"}, "ground_state": {"method": "r²SCAN", "program": "our DFT code", "energy_above_hull_meV_per_atom": 57, "magnetic_order": "none"}, "run_times": {"this_property": ["Our DFT code, r²SCAN single point with density of states, 2 runs (16 atoms, 80 k-points, 704-point k-mesh for the density of states): 22 to 55 s each on 16 vCPUs.", "Of these, the runs added for the analysis of the shells (methods run: r²SCAN) used 5.9 vCPU-minutes.", "Of these, the runs added for the analysis of the band edges (methods run: r²SCAN) used 15 vCPU-minutes.", "A calculation may also rest on runs that weren't added for it."]}}